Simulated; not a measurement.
{"formula": "BaSrCa2Au4", "space_group": "R-3m", "property": "Mössbauer parameters", "of": {"nucleus": "197Au"}, "method": {"name": "r²SCAN", "program": "our DFT code", "known_error": "Those of linear gold(I) were 11 to 38% too small, and those of square-planar gold(III) up to 1.9 mm/s off, most of all where the measured one is near zero."}, "notes": ["Spin–orbit coupling is left out, which can move the gradients at and beside Au. In our tests it moved some heavy elements' by next to nothing, and Bi's in Bi₂Se₃ by over half.", "The line was fitted to shifts from −1.47 to +2.45 mm/s, so one outside that range may be further off."], "caution": "Some of these results are doubtful; see the notes after them.", "values": {"sites": {"Au1": {"isomer_shift_mm_per_s": null, "quadrupole_splitting_mm_per_s": -0.06, "Vzz_1e21_V_per_m2": -0.56, "asymmetry": 0, "Vzz_axis": "along c"}, "Au2": {"isomer_shift_mm_per_s": null, "quadrupole_splitting_mm_per_s": 0.26, "Vzz_1e21_V_per_m2": 2.44, "asymmetry": 0, "Vzz_axis": "along c (towards a neighbouring Sr)"}}}, "structure": {"cell": {"a": 5.047, "c": 30.831}, "sites": [["Ba", "3a", 0, 0, 0], ["Sr", "3b", 0, 0, 0.5], ["Ca", "6c", 0, 0, 0.2445], ["Au", "6c", 0, 0, 0.1138], ["Au", "6c", 0, 0, 0.3959]], "relaxed_in": "r²SCAN", "starting_structure": "a calculated one from the Alexandria database"}, "ground_state": {"method": "r²SCAN", "program": "our DFT code", "energy_above_hull_meV_per_atom": 77, "magnetic_order": "none"}, "repeats": [{"of": "a Mössbauer calculation", "report": ["Where the record gives no value, any figure that this repeat has for it isn't a value either.", "Mössbauer parameters of ¹⁹⁷Au, by VASP in r²SCAN, for the crystal at rest and without moments. Every atom is held where it was in our DFT code's calculation of the quadrupole splitting.", "Au1: quadrupole splitting +0.06 mm/s, from Vzz = +0.55 along c and η = 0 (a coarser mesh of k-points changes it by 0.01 mm/s).", "Au2: quadrupole splitting +0.33 mm/s, from Vzz = +3.10 along c (towards a neighbouring Sr) and η = 0.", "The isomer shift isn't repeated, since VASP gives no density at a nucleus.", "Vzz is in 10²¹ V/m², and the splitting is for Q = +547 mb.", "Spin–orbit coupling is left out, which can move the gradients at and beside Au.", "The number of sites follows from the structure, which the repeat holds, so it isn't checked.", "In our repeats of about 150 crystals, VASP's gradients of over 10²¹ V/m² at Os to Hg differed in size from those of our DFT code by a median 19%, and were the larger four times in five."]}], "notes_on_the_results": {"notes": ["The parameters are for atoms at rest. Velocities are for the γ ray of 77.3 keV. The splitting has the sign of eQVzz, for the ground level's tabulated quadrupole moment Q of +547 mb (Stone, IAEA, INDC(NDS)-0833, 2021). A site's number counts its element's sites in the structure's order.", "At Au1 the isomer shift comes out as +6.72 mm/s.", "At Au1, a coarser mesh of k-points changes the quadrupole splitting by 0.01 mm/s.", "At Au2 the isomer shift comes out as +6.97 mm/s.", "By Löwdin's projections in our DFT code, Au1's d orbitals hold 9.71 electrons, and dxy + dx²−y² − (dxz + dyz)/2 − dz² is −0.02, with z along the axis of Vzz; Au2's d orbitals hold 9.71 electrons, and dxy + dx²−y² − (dxz + dyz)/2 − dz² is −0.01, with z along the axis of Vzz. These counts move charge from anions to cations, so they compare only between sites with like neighbours, and to about 0.03 electron. A positive imbalance makes Vzz more positive, but uneven p orbitals, which aren't counted, often outweigh it.", "The isomer shift is against a source in Pt, from the density at the nucleus by a straight line that is fitted to the measured shifts of 12 sites. It misses those by nearly a fifth of their range, so the shift isn't given as a value."]}, "run_times": {"this_property": ["Our DFT code, r²SCAN single point with electric field gradients (8 atoms, 2,048 k-points): 1.8 min on 4 vCPUs (Intel Xeon).", "Our DFT code, r²SCAN single point with electric field gradients on a coarser k-mesh as a check (8 atoms, 1,024 k-points): 36 s on 4 vCPUs (Intel Xeon).", "Our DFT code, r²SCAN single point (8 atoms, 400 k-points): 20 s on 4 vCPUs (AMD EPYC).", "Together these used 11 vCPU-minutes."]}}